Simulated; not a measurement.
{"material": "amorphous Hf₀.₉Ga₀.₁O₁.₄₂N₀.₃₅ on GaP", "family": "amorphous insulators on silicon, germanium and other cubic channels", "design": {"channel": "GaP", "host": "Hf", "guest": "Ga", "share": 0.1, "nitrogen": 0.2}, "what": "one periodic stack of amorphous Hf₀.₉Ga₀.₁O₁.₄₂N₀.₃₅ and GaP(001), with two interfaces", "formula": "Ga52Hf39N18O69P40", "method": "A stack is periodic, with two abrupt interfaces on GaP(001), and has no native oxide, interlayer, hydrogen or fixed charge. Both of the channel's faces end in Ga. The insulator has just enough extra anions to take the electrons of the faces' cut bonds. The insulator was melted and quenched between the faces by the learned potential PET-MAD, with every mass set to 25 u, under restraints that keep the channel whole, its back bonds free of anions, the anions apart and the film unpolarised. Then r²SCAN relaxed it for up to about eight steps at one k-point, with the channel's inner planes held, and lined up the two sides by the potentials at their atoms. The insulator's edges are medians over 6 cells of the glass alone, which PET-MAD quenched and r²SCAN relaxed. They are from PBE0 with 1/ε∞ of exact exchange, in one snapshot of PET-MAD's zero-point and 300 K vibrations. The channel's edges are HSE06's at r²SCAN's lattice, with the valence edge raised as spin–orbit coupling raises r²SCAN's. The code is our DFT code, but for the channel's lattice and spin–orbit shift and the glass's ε∞, which are VASP's.", "check_against_measurements": {"summary": "This method failed its check, against internal photoemission from one group on 12 channels and photoemission from seven groups on silicon. Between channels, a change in the insulator's conduction edge over the channel's valence edge was 0.68 eV off (root mean square), where 0.5 was allowed and predicting no change gives 0.70. A change of insulator was 0.69 eV off for electrons, against 0.64, and 0.87 for holes, against 0.92. Without silica, both were about twice as far off as predicting no change. Against internal photoemission, the conduction edges of insulators other than silica lay 0.5 eV too low on silicon, on average, and 0.5 eV too high on germanium. Barriers for holes were 0.7 eV too high on average, and Al₂O₃'s and HfO₂'s on silicon 0.9 to 2.3 eV too high. Nine of the alloy channels weren't compared, SiGe among them. The channel's gap, which the barrier for electrons subtracts, is unchecked, as are the density, the permittivity and the bonds.", "properties": {}}, "caveats": ["The potential feels no long-range field, and it sets where the ions near the interface end up, and so the interface's dipole. Melting eight pairs again in r²SCAN moved their mean barriers by up to 0.7 eV, and the standard errors leave that out.", "A stack has a gap if r²SCAN gives it over 0.3 eV at its one k-point. The others are averaged in, and the mean is unsound if they are the majority.", "By our own rule, a cell is partly crystallised if its cations' strongest Bragg peak is over half a perfect crystal's. Glassy ones have 0.15 to 0.4 of it, and some lie between.", "The hybrid's gaps of these glasses can miss those of real films by about 2 eV either way. Silica's is 9.9 eV against a measured 8.9 (Afanas'ev and Stesmans, 2000)."], "this_stack": {"electron_barrier_ev": 1.18, "hole_barrier_ev": 1.323, "r2scan_gap_at_one_k_point_ev": 2.05}, "mean_of_all_stacks": {"electron_barrier_ev": 0.871, "hole_barrier_ev": 1.639, "percent_with_a_gap": 100.0}, "partly_crystallised": false, "strongest_bragg_peak_of_the_cations": 0.178, "mean_atom_of_the_channel_faces": {"bonds_to_insulator_anions": 1.875, "bonds_to_insulator_cations": 0.188, "bonds_along_the_face": 0.0, "share_with_under_four_bonds": 0.125}, "largest_force_left_ev_angstrom": 0.105, "quench_ps": 13.8, "structure_from_learned_potential": {"lattice_angstrom": [[10.9, 0.0, 0.0], [0.0, 10.9, 0.0], [0.0, 0.0, 29.907]], "sites_fractional": [["Ga", 0.0364, 0.0261, 0.4621], ["Ga", 0.2636, 0.2535, 0.449], ["Ga", 0.0438, 0.5169, 0.4585], ["Ga", 0.2588, 0.7503, 0.4513], ["Ga", 0.5084, 0.0213, 0.4518], ["Ga", 0.7328, 0.2327, 0.4514], ["Ga", 0.4923, 0.4713, 0.4532], ["Ga", 0.7149, 0.6984, 0.47], ["P", 0.1312, 0.3775, 0.408], ["P", 0.3775, 0.1234, 0.4034], ["P", 0.1309, 0.8833, 0.4124], ["P", 0.382, 0.6185, 0.4097], ["P", 0.6284, 0.3713, 0.4063], ["P", 0.8826, 0.1179, 0.4134], ["P", 0.6255, 0.8622, 0.419], ["P", 0.8744, 0.6176, 0.4191], ["Ga", 0.9981, 0.2495, 0.3654], ["Ga", 0.2491, 0.9984, 0.3623], ["Ga", 0.9955, 0.7505, 0.3688], ["Ga", 0.2527, 0.502, 0.3629], ["Ga", 0.5015, 0.2519, 0.3615], ["Ga", 0.7522, 0.9926, 0.368], ["Ga", 0.5036, 0.7511, 0.3659], ["Ga", 0.7567, 0.5029, 0.3657], ["P", 0.125, 0.125, 0.3189], ["P", 0.375, 0.375, 0.3189], ["P", 0.125, 0.625, 0.3189], ["P", 0.375, 0.875, 0.3189], ["P", 0.625, 0.125, 0.3189], ["P", 0.875, 0.375, 0.3189], ["P", 0.625, 0.625, 0.3189], ["P", 0.875, 0.875, 0.3189], ["Ga", 0.0, 0.0, 0.2734], ["Ga", 0.25, 0.25, 0.2734], ["Ga", 0.0, 0.5, 0.2734], ["Ga", 0.25, 0.75, 0.2734], ["Ga", 0.5, 0.0, 0.2734], ["Ga", 0.75, 0.25, 0.2734], ["Ga", 0.5, 0.5, 0.2734], ["Ga", 0.75, 0.75, 0.2734], ["P", 0.125, 0.375, 0.2278], ["P", 0.375, 0.125, 0.2278], ["P", 0.125, 0.875, 0.2278], ["P", 0.375, 0.625, 0.2278], ["P", 0.625, 0.375, 0.2278], ["P", 0.875, 0.125, 0.2278], ["P", 0.625, 0.875, 0.2278], ["P", 0.875, 0.625, 0.2278], ["Ga", 0.0, 0.25, 0.1822], ["Ga", 0.25, 0.0, 0.1822], ["Ga", 0.0, 0.75, 0.1822], ["Ga", 0.25, 0.5, 0.1822], ["Ga", 0.5, 0.25, 0.1822], ["Ga", 0.75, 0.0, 0.1822], ["Ga", 0.5, 0.75, 0.1822], ["Ga", 0.75, 0.5, 0.1822], ["P", 0.125, 0.125, 0.1367], ["P", 0.375, 0.375, 0.1367], ["P", 0.125, 0.625, 0.1367], ["P", 0.375, 0.875, 0.1367], ["P", 0.625, 0.125, 0.1367], ["P", 0.875, 0.375, 0.1367], ["P", 0.625, 0.625, 0.1367], ["P", 0.875, 0.875, 0.1367], ["Ga", 0.0073, 0.9951, 0.0912], ["Ga", 0.2519, 0.247, 0.0895], ["Ga", 0.9995, 0.5037, 0.0911], ["Ga", 0.2426, 0.7596, 0.0913], ["Ga", 0.5003, 0.0014, 0.0888], ["Ga", 0.7447, 0.2549, 0.0913], ["Ga", 0.4918, 0.5052, 0.0905], ["Ga", 0.7532, 0.7494, 0.0897], ["P", 0.1204, 0.3735, 0.0447], ["P", 0.3788, 0.1309, 0.0388], ["P", 0.1137, 0.8675, 0.0429], ["P", 0.3586, 0.6286, 0.045], ["P", 0.6232, 0.3902, 0.0434], ["P", 0.8704, 0.1188, 0.0488], ["P", 0.6305, 0.8732, 0.041], ["P", 0.8818, 0.6295, 0.0428], ["Ga", 0.9545, 0.279, 0.0108], ["Ga", 0.2705, 0.9651, 0.0067], ["Ga", 0.9518, 0.6804, 0.9686], ["Ga", 0.2113, 0.5149, 0.9957], ["Ga", 0.5293, 0.2497, 0.9959], ["Ga", 0.7501, 0.0126, 0.9956], ["Ga", 0.5142, 0.7239, 0.0046], ["Ga", 0.771, 0.4957, 0.9957], ["O", 0.0808, 0.0475, 0.6766], ["O", 0.3177, 0.7896, 0.5104], ["O", 0.6891, 0.5457, 0.5959], ["O", 0.2133, 0.9217, 0.8511], ["Hf", 0.7565, 0.7933, 0.78], ["O", 0.8142, 0.3099, 0.495], ["O", 0.371, 0.1231, 0.7483], ["O", 0.9145, 0.6865, 0.7658], ["N", 0.7365, 0.8164, 0.8521], ["N", 0.8044, 0.6005, 0.939], ["N", 0.2974, 0.8813, 0.9544], ["Hf", 0.9731, 0.1516, 0.6321], ["Hf", 0.2125, 0.5111, 0.9008], ["O", 0.667, 0.0813, 0.8663], ["Hf", 0.7238, 0.0966, 0.723], ["N", 0.8571, 0.9489, 0.7485], ["Ga", 0.1926, 0.1364, 0.5465], ["Hf", 0.5249, 0.3706, 0.685], ["N", 0.2438, 0.0016, 0.5776], ["Hf", 0.7177, 0.1802, 0.917], ["O", 0.2989, 0.7892, 0.6065], ["Hf", 0.4924, 0.4845, 0.9243], ["O", 0.9126, 0.3106, 0.6632], ["O", 0.8584, 0.2781, 0.8821], ["Hf", 0.317, 0.7665, 0.8279], ["O", 0.6274, 0.1243, 0.9763], ["O", 0.8279, 0.1975, 0.7647], ["O", 0.3352, 0.553, 0.5602], ["O", 0.0774, 0.7116, 0.5646], ["O", 0.8907, 0.5073, 0.8483], ["O", 0.149, 0.5057, 0.7399], ["O", 0.3895, 0.4684, 0.8695], ["O", 0.3148, 0.2553, 0.5619], ["O", 0.9783, 0.9567, 0.5126], ["O", 0.4092, 0.0262, 0.5029], ["N", 0.5847, 0.8352, 0.7582], ["O", 0.2572, 0.7008, 0.8909], ["Hf", 0.0452, 0.1923, 0.8777], ["Hf", 0.5314, 0.5319, 0.5596], ["O", 0.5023, 0.4811, 0.7378], ["O", 0.3607, 0.2772, 0.6727], ["Hf", 0.966, 0.082, 0.7808], ["O", 0.0054, 0.2658, 0.813], ["O", 0.6274, 0.259, 0.6382], ["Ga", 0.6857, 0.6835, 0.8994], ["N", 0.4526, 0.4741, 0.629], ["O", 0.9768, 0.8322, 0.9427], ["N", 0.8542, 0.3543, 0.9698], ["O", 0.6047, 0.1467, 0.4797], ["Hf", 0.1455, 0.8695, 0.9126], ["Hf", 0.5697, 0.9542, 0.834], ["O", 0.0779, 0.7907, 0.6778], ["O", 0.7044, 0.4616, 0.6813], ["O", 0.5986, 0.2414, 0.7259], ["O", 0.7367, 0.902, 0.5959], ["Hf", 0.9262, 0.4512, 0.9157], ["Hf", 0.1718, 0.68, 0.7222], ["Hf", 0.8287, 0.3534, 0.8113], ["Hf", 0.8166, 0.5656, 0.7211], ["Hf", 0.9387, 0.3197, 0.539], ["Ga", 0.4118, 0.7918, 0.9215], ["Hf", 0.1805, 0.9152, 0.6342], ["O", 0.0092, 0.7801, 0.8625], ["O", 0.0864, 0.0438, 0.9138], ["O", 0.0896, 0.3509, 0.9072], ["Ga", 0.2226, 0.6613, 0.5368], ["N", 0.0748, 0.5649, 0.9494], ["N", 0.4596, 0.8392, 0.8653], ["O", 0.5945, 0.0529, 0.7718], ["Hf", 0.911, 0.8935, 0.6827], ["O", 0.3986, 0.3334, 0.4785], ["O", 0.5631, 0.6925, 0.6685], ["N", 0.1472, 0.5104, 0.835], ["O", 0.9403, 0.0399, 0.8439], ["O", 0.1371, 0.2802, 0.7357], ["Hf", 0.0685, 0.4021, 0.6892], ["Hf", 0.9119, 0.8432, 0.5576], ["Hf", 0.7641, 0.3783, 0.6251], ["O", 0.9144, 0.4475, 0.5869], ["O", 0.3733, 0.3492, 0.794], ["Hf", 0.8748, 0.9135, 0.8887], ["O", 0.4433, 0.102, 0.8342], ["Hf", 0.4824, 0.2073, 0.5305], ["O", 0.7929, 0.755, 0.5189], ["O", 0.1598, 0.7339, 0.7848], ["O", 0.1567, 0.1483, 0.4846], ["O", 0.8932, 0.435, 0.7555], ["Hf", 0.2948, 0.3739, 0.6171], ["O", 0.5713, 0.3206, 0.9371], ["O", 0.8763, 0.7093, 0.6072], ["O", 0.6845, 0.618, 0.7659], ["O", 0.5247, 0.0641, 0.5762], ["O", 0.0441, 0.1905, 0.5683], ["N", 0.5368, 0.6816, 0.944], ["Hf", 0.459, 0.9619, 0.7259], ["O", 0.5235, 0.7237, 0.5844], ["Hf", 0.2757, 0.0522, 0.811], ["N", 0.1721, 0.5063, 0.6392], ["Hf", 0.5103, 0.6697, 0.7352], ["O", 0.79, 0.755, 0.6856], ["Hf", 0.3911, 0.9121, 0.5569], ["O", 0.0517, 0.4301, 0.5104], ["N", 0.3303, 0.4691, 0.9543], ["Hf", 0.5096, 0.4863, 0.8165], ["O", 0.1424, 0.2585, 0.6482], ["O", 0.5855, 0.017, 0.6776], ["N", 0.8118, 0.0264, 0.9373], ["O", 0.8147, 0.2079, 0.5904], ["O", 0.3587, 0.9011, 0.7808], ["Hf", 0.0145, 0.588, 0.611], ["Hf", 0.0164, 0.6405, 0.8209], ["O", 0.5689, 0.3544, 0.5492], ["Hf", 0.6934, 0.7277, 0.6208], ["N", 0.8252, 0.0598, 0.6652], ["Hf", 0.1843, 0.3641, 0.7965], ["O", 0.9933, 0.9422, 0.6121], ["O", 0.1563, 0.6347, 0.4787], ["O", 0.956, 0.5543, 0.6753], ["O", 0.1406, 0.056, 0.7629], ["N", 0.3433, 0.7081, 0.702], ["O", 0.4196, 0.6417, 0.7955], ["O", 0.5841, 0.58, 0.4931], ["N", 0.6371, 0.3449, 0.8144], ["O", 0.6046, 0.558, 0.8696], ["Hf", 0.3962, 0.6562, 0.6376], ["O", 0.204, 0.2054, 0.8411], ["Hf", 0.2294, 0.1489, 0.7013], ["Hf", 0.6745, 0.0763, 0.6192], ["Hf", 0.5155, 0.2232, 0.7877], ["O", 0.3122, 0.9818, 0.679]]}, "structure_after_r2scan": {"lattice_angstrom": [[10.9, 0.0, 0.0], [0.0, 10.9, 0.0], [0.0, 0.0, 29.907]], "sites_fractional": [["Ga", 0.0327, 0.0241, 0.4629], ["Ga", 0.2606, 0.2528, 0.4498], ["Ga", 0.0403, 0.5161, 0.4592], ["Ga", 0.2547, 0.7498, 0.4522], ["Ga", 0.5057, 0.0206, 0.4526], ["Ga", 0.7298, 0.2325, 0.4528], ["Ga", 0.4885, 0.47, 0.4535], ["Ga", 0.7099, 0.6949, 0.4709], ["P", 0.129, 0.3773, 0.4085], ["P", 0.376, 0.1237, 0.4039], ["P", 0.129, 0.8832, 0.4126], ["P", 0.3787, 0.6182, 0.4103], ["P", 0.6262, 0.3705, 0.4068], ["P", 0.8802, 0.1184, 0.4142], ["P", 0.6229, 0.861, 0.4197], ["P", 0.8714, 0.6168, 0.4196], ["Ga", 0.9968, 0.2484, 0.3657], ["Ga", 0.2484, 0.9978, 0.3625], ["Ga", 0.9945, 0.7496, 0.369], ["Ga", 0.2513, 0.501, 0.3631], ["Ga", 0.5005, 0.2509, 0.3617], ["Ga", 0.751, 0.9921, 0.3685], ["Ga", 0.5022, 0.75, 0.3661], ["Ga", 0.7553, 0.5016, 0.3659], ["P", 0.125, 0.125, 0.3189], ["P", 0.375, 0.375, 0.3189], ["P", 0.125, 0.625, 0.3189], ["P", 0.375, 0.875, 0.3189], ["P", 0.625, 0.125, 0.3189], ["P", 0.875, 0.375, 0.3189], ["P", 0.625, 0.625, 0.3189], ["P", 0.875, 0.875, 0.3189], ["Ga", 0.0, 0.0, 0.2734], ["Ga", 0.25, 0.25, 0.2734], ["Ga", 0.0, 0.5, 0.2734], ["Ga", 0.25, 0.75, 0.2734], ["Ga", 0.5, 0.0, 0.2734], ["Ga", 0.75, 0.25, 0.2734], ["Ga", 0.5, 0.5, 0.2734], ["Ga", 0.75, 0.75, 0.2734], ["P", 0.125, 0.375, 0.2278], ["P", 0.375, 0.125, 0.2278], ["P", 0.125, 0.875, 0.2278], ["P", 0.375, 0.625, 0.2278], ["P", 0.625, 0.375, 0.2278], ["P", 0.875, 0.125, 0.2278], ["P", 0.625, 0.875, 0.2278], ["P", 0.875, 0.625, 0.2278], ["Ga", 0.0, 0.25, 0.1822], ["Ga", 0.25, 0.0, 0.1822], ["Ga", 0.0, 0.75, 0.1822], ["Ga", 0.25, 0.5, 0.1822], ["Ga", 0.5, 0.25, 0.1822], ["Ga", 0.75, 0.0, 0.1822], ["Ga", 0.5, 0.75, 0.1822], ["Ga", 0.75, 0.5, 0.1822], ["P", 0.125, 0.125, 0.1367], ["P", 0.375, 0.375, 0.1367], ["P", 0.125, 0.625, 0.1367], ["P", 0.375, 0.875, 0.1367], ["P", 0.625, 0.125, 0.1367], ["P", 0.875, 0.375, 0.1367], ["P", 0.625, 0.625, 0.1367], ["P", 0.875, 0.875, 0.1367], ["Ga", 0.0056, 0.9959, 0.0914], ["Ga", 0.251, 0.247, 0.0893], ["Ga", 0.9986, 0.5034, 0.091], ["Ga", 0.2415, 0.7601, 0.0912], ["Ga", 0.5001, 0.0006, 0.0883], ["Ga", 0.7441, 0.2556, 0.0908], ["Ga", 0.4902, 0.506, 0.0904], ["Ga", 0.7527, 0.749, 0.0895], ["P", 0.118, 0.3724, 0.045], ["P", 0.3761, 0.1284, 0.0387], ["P", 0.1086, 0.8654, 0.0436], ["P", 0.3542, 0.6267, 0.0453], ["P", 0.6193, 0.3889, 0.0431], ["P", 0.8684, 0.1172, 0.0487], ["P", 0.629, 0.8716, 0.041], ["P", 0.8795, 0.6272, 0.0432], ["Ga", 0.9528, 0.277, 0.0102], ["Ga", 0.2658, 0.9624, 0.0068], ["Ga", 0.946, 0.6771, 0.9683], ["Ga", 0.206, 0.5143, 0.9957], ["Ga", 0.5262, 0.2458, 0.9958], ["Ga", 0.7484, 0.0116, 0.995], ["Ga", 0.5089, 0.7231, 0.0046], ["Ga", 0.7669, 0.4925, 0.9961], ["O", 0.0714, 0.0422, 0.6773], ["O", 0.312, 0.7894, 0.5109], ["O", 0.6837, 0.5425, 0.5966], ["O", 0.207, 0.9137, 0.8517], ["Hf", 0.7494, 0.789, 0.779], ["O", 0.8094, 0.3132, 0.4961], ["O", 0.3618, 0.1179, 0.7494], ["O", 0.9074, 0.6813, 0.766], ["N", 0.7298, 0.8113, 0.8517], ["N", 0.7989, 0.5972, 0.9399], ["N", 0.2917, 0.8729, 0.9558], ["Hf", 0.9659, 0.1475, 0.6318], ["Hf", 0.2074, 0.5044, 0.9011], ["O", 0.6593, 0.0716, 0.8652], ["Hf", 0.7162, 0.0928, 0.7238], ["N", 0.8499, 0.9451, 0.748], ["Ga", 0.1869, 0.1354, 0.5466], ["Hf", 0.5184, 0.365, 0.6861], ["N", 0.2374, 0.0017, 0.5785], ["Hf", 0.707, 0.1737, 0.9152], ["O", 0.2973, 0.7917, 0.6072], ["Hf", 0.4869, 0.4791, 0.9242], ["O", 0.9044, 0.3069, 0.6637], ["O", 0.851, 0.2719, 0.8828], ["Hf", 0.307, 0.7579, 0.8276], ["O", 0.624, 0.1204, 0.9769], ["O", 0.8195, 0.1926, 0.7656], ["O", 0.3285, 0.5553, 0.5623], ["O", 0.0734, 0.7123, 0.5667], ["O", 0.8828, 0.5022, 0.849], ["O", 0.1442, 0.4947, 0.7413], ["O", 0.3831, 0.4643, 0.8701], ["O", 0.3094, 0.2539, 0.5623], ["O", 0.973, 0.952, 0.5127], ["O", 0.4033, 0.0255, 0.503], ["N", 0.5764, 0.8291, 0.7586], ["O", 0.2501, 0.6944, 0.8918], ["Hf", 0.0396, 0.1871, 0.8783], ["Hf", 0.5258, 0.5286, 0.5605], ["O", 0.4971, 0.4753, 0.7388], ["O", 0.3522, 0.2754, 0.6746], ["Hf", 0.9604, 0.0784, 0.7802], ["O", 0.9987, 0.2601, 0.8139], ["O", 0.6217, 0.2539, 0.6399], ["Ga", 0.6797, 0.6787, 0.8992], ["N", 0.4467, 0.4683, 0.6293], ["O", 0.9701, 0.8289, 0.9426], ["N", 0.8484, 0.351, 0.9705], ["O", 0.6018, 0.1452, 0.4806], ["Hf", 0.1397, 0.8644, 0.9131], ["Hf", 0.5595, 0.9431, 0.8328], ["O", 0.0692, 0.783, 0.6754], ["O", 0.6982, 0.4576, 0.6813], ["O", 0.5904, 0.2373, 0.7275], ["O", 0.7305, 0.8983, 0.5968], ["Hf", 0.9201, 0.4462, 0.9161], ["Hf", 0.1594, 0.6687, 0.7209], ["Hf", 0.8221, 0.3468, 0.8121], ["Hf", 0.8092, 0.56, 0.7218], ["Hf", 0.9344, 0.3219, 0.5399], ["Ga", 0.405, 0.7836, 0.9214], ["Hf", 0.1735, 0.9115, 0.6343], ["O", 0.0028, 0.7723, 0.8629], ["O", 0.0826, 0.0389, 0.9145], ["O", 0.0825, 0.3452, 0.9088], ["Ga", 0.2166, 0.6617, 0.5373], ["N", 0.0688, 0.5607, 0.9502], ["N", 0.4526, 0.8283, 0.8651], ["O", 0.5847, 0.0469, 0.7714], ["Hf", 0.9025, 0.8888, 0.6813], ["O", 0.3956, 0.3333, 0.4793], ["O", 0.5518, 0.6902, 0.6685], ["N", 0.14, 0.5037, 0.8356], ["O", 0.9365, 0.0345, 0.8433], ["O", 0.1221, 0.2692, 0.7367], ["Hf", 0.0606, 0.3942, 0.6902], ["Hf", 0.9044, 0.8413, 0.5583], ["Hf", 0.7566, 0.3742, 0.625], ["O", 0.9122, 0.4481, 0.5889], ["O", 0.3668, 0.3434, 0.7952], ["Hf", 0.8688, 0.9082, 0.8872], ["O", 0.4354, 0.0941, 0.8354], ["Hf", 0.4775, 0.2064, 0.5307], ["O", 0.786, 0.7498, 0.5202], ["O", 0.1526, 0.7243, 0.7837], ["O", 0.153, 0.1468, 0.4847], ["O", 0.8864, 0.4303, 0.7564], ["Hf", 0.2879, 0.3689, 0.6187], ["O", 0.5647, 0.314, 0.9369], ["O", 0.8709, 0.7101, 0.6097], ["O", 0.6768, 0.6135, 0.7659], ["O", 0.5177, 0.0618, 0.5765], ["O", 0.0392, 0.1915, 0.5685], ["N", 0.5318, 0.676, 0.9448], ["Hf", 0.4515, 0.958, 0.7262], ["O", 0.5197, 0.7181, 0.584], ["Hf", 0.2684, 0.0455, 0.812], ["N", 0.1689, 0.5054, 0.6419], ["Hf", 0.5013, 0.664, 0.7352], ["O", 0.7806, 0.7497, 0.6876], ["Hf", 0.3856, 0.913, 0.5575], ["O", 0.049, 0.4295, 0.5111], ["N", 0.3266, 0.4667, 0.9554], ["Hf", 0.5038, 0.4815, 0.8167], ["O", 0.1354, 0.2533, 0.6491], ["O", 0.5771, 0.0137, 0.6776], ["N", 0.8056, 0.0227, 0.9362], ["O", 0.809, 0.2055, 0.5907], ["O", 0.3561, 0.8952, 0.7826], ["Hf", 0.0101, 0.5899, 0.6136], ["Hf", 0.0081, 0.6338, 0.8211], ["O", 0.5664, 0.3498, 0.551], ["Hf", 0.6847, 0.7234, 0.6216], ["N", 0.8172, 0.0573, 0.6656], ["Hf", 0.1777, 0.3587, 0.7962], ["O", 0.9858, 0.9433, 0.6119], ["O", 0.1505, 0.6356, 0.4794], ["O", 0.9543, 0.5526, 0.6782], ["O", 0.1345, 0.046, 0.7634], ["N", 0.3316, 0.6989, 0.7023], ["O", 0.4134, 0.6362, 0.7958], ["O", 0.579, 0.5761, 0.4937], ["N", 0.6306, 0.338, 0.8162], ["O", 0.5981, 0.5533, 0.8701], ["Hf", 0.3858, 0.6505, 0.6375], ["O", 0.1971, 0.1985, 0.8418], ["Hf", 0.2209, 0.142, 0.7024], ["Hf", 0.667, 0.0733, 0.62], ["Hf", 0.5078, 0.2167, 0.7896], ["O", 0.3032, 0.9781, 0.6797]]}, "definitions": "The barrier for holes is the channel's valence edge less the insulator's, and that for electrons is the insulator's conduction edge less the channel's. By our own rule, the glass's valence edge passes over one filled level for every 20 anions, which in oxides usually puts it 0.2 to 0.7 eV under the highest, and with nitrogen can put it further. Its conduction edge passes over up to as many empty levels that are spread over fewer than ten atoms.", "run_times": ["r²SCAN and HSE06 on the channel's crystal in our DFT code (8 atoms): 15 s on 16 vCPUs (AMD EPYC).", "melt, quench and vibrations of the glass with PET-MAD, 6 runs (108 atoms): 1,229 to 2,431 s each on 4 vCPUs (AMD EPYC, Intel Xeon).", "r²SCAN relaxation of the glass in our DFT code, 6 runs (108 atoms): 190 to 1,023 s each on 16 vCPUs (AMD EPYC, Intel Xeon).", "levels of the glass in our DFT code, once with HSE06 and twice with dielectric-dependent PBE0, 6 runs (108 atoms): 527 to 1,532 s each on 16 vCPUs (AMD EPYC, Intel Xeon).", "melt and quench of the insulator on the channel with PET-MAD, 10 runs (218 atoms): 523 to 1,389 s each on 16 vCPUs (AMD EPYC, Intel Xeon).", "r²SCAN relaxation of the stack in our DFT code, 10 runs (218 atoms): 159 to 808 s each on 16 vCPUs (Intel Xeon)."]}